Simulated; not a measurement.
{"formula": "RbSb2(PO4)(SO4)2", "space_group": "P-1", "property": "elastic stiffness", "method": {"name": "r²SCAN, from the stresses under strains of about 1% with the atoms relaxed, at 0 K", "program": "dft", "known_error": "In our tests of r²SCAN on semiconductors and insulators without moments, the bulk modulus was typically 6% from the measured one (167 crystals), and the shear modulus 4%, mostly too high (57)."}, "notes": ["The constants are the independent ones, in Voigt's notation, with x along a and y in the plane of a and b.", "The first three moduli are a polycrystal's, as Hill's means of Reuss's and Voigt's bounds, and they give the sound speeds and the Debye temperature. The hydrostatic bulk modulus is a single crystal's, in the limit of zero pressure. The minimum conductivity is Cahill's estimate of what vibrations alone would carry in the same solid fully disordered, at high temperature, and isn't the crystal's.", "An elastically stable crystal can still have unstable vibrations.", "The values leave out spin–orbit coupling.", "The remaining notes are on the crystal's structure and ground state.", "The gap in r²SCAN is typically 20 to 30% too narrow, by our tests."], "structure": {"cell": {"a": 5.193, "b": 7.995, "c": 12.93, "alpha": 82.2, "beta": 87.72, "gamma": 86.86}, "sites": [["Rb", "2i", 0.2247, 0.3336, 0.1461], ["Sb", "2i", 0.2798, 0.2352, 0.4627], ["Sb", "2i", 0.3072, 0.1939, 0.8244], ["P", "2i", 0.2338, 0.5332, 0.6397], ["S", "2i", 0.2086, 0.8882, 0.3444], ["S", "2i", 0.2409, 0.7887, 0.0292], ["O", "2i", 0.0035, 0.6983, 0.0701], ["O", "2i", 0.0126, 0.3503, 0.3633], ["O", "2i", 0.0652, 0.1066, 0.6824], ["O", "2i", 0.2123, 0.4244, 0.7474], ["O", "2i", 0.2298, 0.83, 0.4573], ["O", "2i", 0.2439, 0.954, 0.0646], ["O", "2i", 0.2493, 0.435, 0.5469], ["O", "2i", 0.266, 0.788, 0.9172], ["O", "2i", 0.3191, 0.0556, 0.317], ["O", "2i", 0.3577, 0.7637, 0.2849], ["O", "2i", 0.4685, 0.6783, 0.0795], ["O", "2i", 0.4745, 0.637, 0.6409]], "relaxed_in": "r²SCAN", "starting_structure": "a calculated one from the Materials Project"}, "values": {"bulk_modulus_GPa": 28.6, "shear_modulus_GPa": 16.5, "young_modulus_GPa": 41.5, "poisson_ratio": 0.26, "elastically_stable": true, "elastic_constants_GPa": {"C11": 90.1, "C12": 15.3, "C13": 21.8, "C22": 40.7, "C23": 15.0, "C33": 42.1, "C44": 17.3, "C55": 18.1, "C66": 16.1, "C14": 2.3, "C15": -0.5, "C16": 0.3, "C24": -3.0, "C25": 2.5, "C26": 4.8, "C34": -3.5, "C35": -4.8, "C36": -0.6, "C45": -1.9, "C46": -0.1, "C56": -5.7}, "density_g_per_cm3": 3.86, "hydrostatic_bulk_modulus_GPa": 26.4, "bulk_modulus_bounds_GPa": [26.4, 30.8], "shear_modulus_bounds_GPa": [14.7, 18.4], "universal_anisotropy_index": 1.4, "bulk_over_shear_modulus": 1.73, "young_moduli_along_x_y_z_GPa": [75.9, 30.8, 29.9], "linear_compressibilities_along_x_y_z_per_TPa": [4.09, 18.2, 15.7], "longitudinal_sound_speed_km_per_s": 3.62, "transverse_sound_speed_km_per_s": 2.07, "mean_sound_speed_km_per_s": 2.3, "debye_temperature_K": 279, "minimum_lattice_thermal_conductivity_W_per_m_K": 0.72}, "ground_state": {"method": "r²SCAN", "program": "dft", "energy_above_hull_meV_per_atom": 0, "magnetic_order": "none"}, "run_times": {"this_property": ["r²SCAN relaxation in a fixed cell for the elastic constants, 13 runs (36 atoms, 40 k-points): from 28 s (4 steps) to 77 s (9 steps) on 16 vCPUs (AMD EPYC), summing to 13 min."]}}